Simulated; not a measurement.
{"formula": "Rb2EuGaSi4O12", "space_group": "C2/c", "property": "refractive index and optical absorption", "method": {"name": "r²SCAN by independent particles, moved to HSE06's gap, without excitons, local fields, phonons or spin–orbit coupling", "program": "dft", "known_error": "We have no test on magnets, and in our tests on 54 other crystals with direct gaps over 1.2 eV, it missed the refractive index measured below the gap by 3% on average."}, "notes": ["Spin–orbit coupling, which is left out, splits a partly filled f shell, and may change the gap and this spectrum markedly.", "The onsets share the error of HSE06's gap. We have no test on trivalent europium, whose empty 4f level may set the gap, and in our tests on three chalcogenides of divalent europium, whose gaps start from 4f levels, HSE06 was 1 to 1.5 eV narrower than the measured gap.", "The remaining notes are on the crystal's structure and ground state.", "r²SCAN puts Eu's filled 4f levels too high, which narrows the gap of a compound of divalent Eu or closes it, and its volume can be 5% too small. It also binds trivalent Eu too weakly, by about 0.6 eV for each Eu atom beyond its usual error, in our test against measurement.", "Beside the open 4f shell of trivalent Ce, Eu or Yb, the gap in r²SCAN usually opens at the 4f levels, and was 4 to 8 times too narrow in our tests on five oxides.", "r²SCAN can choose the wrong magnetic order, or give one to a crystal that really has none."], "caution": "Some of these results are doubtful; see the notes after them.", "structure": {"cell": {"a": 27.12, "b": 7.354, "c": 14.936, "beta": 123.51}, "sites": [["Rb", "8f", 0.0348, 0.237, 0.4544], ["Rb", "8f", 0.1917, 0.0039, 0.9647], ["Eu", "8f", 0.231, 0.2179, 0.7501], ["Ga", "8f", 0.0694, 0.1991, 0.7258], ["Si", "8f", 0.0625, 0.2694, 0.9229], ["Si", "8f", 0.1194, 0.1404, 0.1617], ["Si", "8f", 0.1618, 0.4753, 0.2961], ["Si", "8f", 0.167, 0.4713, 0.5082], ["O", "8f", 0.005, 0.3237, 0.6201], ["O", "8f", 0.0675, 0.1381, 0.8417], ["O", "8f", 0.0727, 0.0101, 0.1655], ["O", "8f", 0.0927, 0.1536, 0.0334], ["O", "8f", 0.0974, 0.4598, 0.9427], ["O", "8f", 0.1124, 0.3426, 0.201], ["O", "8f", 0.1395, 0.3143, 0.7717], ["O", "8f", 0.1717, 0.2946, 0.5755], ["O", "8f", 0.1754, 0.4035, 0.4113], ["O", "8f", 0.1871, 0.0767, 0.2287], ["O", "8f", 0.212, 0.3653, 0.0741], ["O", "8f", 0.2221, 0.4789, 0.3]], "relaxed_in": "r²SCAN", "starting_structure": "a measured one from the Crystallography Open Database"}, "values": {"refractive_index_at_long_wavelengths": 1.54, "electronic_permittivity": 2.38, "refractive_index_at_589_nm": 1.55, "refractive_index_at_589_nm_by_polarisation": {"at 5° from a": 1.54, "along b": 1.55, "nearly perpendicular to the ab plane": 1.57}, "birefringence_at_long_wavelengths": 0.032, "birefringence_at_589_nm": 0.038, "abbe_number": 60, "onset_of_direct_absorption_at_1_per_μm_eV": 3.65, "onset_above_band_gap_eV": 0.0, "onset_of_direct_absorption_at_10_per_μm_eV": 9.3, "direct_absorption_at_589_nm_per_μm": 0, "efficiency_of_an_ideal_solar_cell_0.5_μm_thick_by_direct_absorption_percent": 0.2}, "ground_state": {"method": "r²SCAN", "program": "dft", "energy_above_hull_meV_per_atom": 0, "magnetic_order": "ferromagnetic", "kind_of_order_is_decided_in_this_method": false}, "notes_on_the_results": {"notes": ["Every transition is moved up by 2.89 eV, which makes the least direct gap 3.65 eV, as in HSE06. That is also its band gap.", "The transition across r²SCAN's least direct gap, at Γ, is forbidden or nearly so: its Kane energy 2|p|²/m is under 0.01 eV. No transition at that point up to 3.0 eV higher has a mean Kane energy of 1 eV.", "Some polarisation reaches 1 per μm at 3.65 eV, but from 4.03 to 4.32 eV none does, and only at 4.57 eV do they all. The first polarisation lies along b and the last at 3° from a, 90° apart. In between, the strongest absorption falls back to 0.00 per μm, at 3.83 eV.", "Up to 11 eV, the mean ε₂, smoothed by 0.1 eV, has peaks of 0.40 at 4.5 eV and 0.17 at 5.9 eV.", "The shift exceeds the gap that it corrects, so the strength of the absorption near the edge is uncertain. Where that absorption is strong, the index is uncertain too, even at long wavelengths. In a magnet one shift for all transitions is crude, and those within an ion's own shell, which colour many such crystals, are missing. r²SCAN misplaces the f levels of Eu, so the transitions from or to them are unreliable.", "A weaker band lies below the main absorption, and the onset at 1 per μm may be either's.", "The remaining notes are on the crystal's structure and ground state.", "Its Eu has a moment of about 6 μB, which marks it as trivalent, or nearly so. The real trivalent ion has no moment in its ground state, since its orbital moment, which is left out here, cancels its spin. r²SCAN also puts its one empty majority-spin 4f level at or just above the Fermi level, which closes any real gap or makes it far too narrow.", "The magnetic order is undecided, since the lowest states are too close to rank with confidence."]}, "run_times": {"this_property": ["HSE06 single point with band energies (80 atoms, 9 k-points, bands at 3 k-points, spin-polarised): 4.8 min on 32 vCPUs (Intel Xeon).", "r²SCAN single point with independent-particle optics (80 atoms, 40 k-points, 20-point k-mesh for the optics, 587 bands, k·p interpolation between the k-points, spin-polarised): 8.5 min on 16 vCPUs (Intel Xeon).", "r²SCAN single point with independent-particle optics (80 atoms, 40 k-points, 1 k-point for the optics, 151 empty bands, spin-polarised): 29 min on 32 vCPUs (Intel Xeon).", "Together these used 20 vCPU-hours."]}}